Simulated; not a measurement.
{"formula": "Y6IrAs2", "space_group": "P-62m", "property": "orbital make-up of the electronic states", "method": {"name": "r²SCAN+rVV10, with Löwdin's projections of the states", "program": "our DFT code", "known_error": "In our tests on 61 crystals, our DFT code and VASP agreed within 0.05 eV on a centre and 1 point on a share nine times in ten, but another choice of orbitals often changes a share by 10 to 60% of itself, and typically moves a centre by 0.1 eV, or by 0.3 for an early metal's d and 0.7 for a metal's p."}, "notes": ["Our DFT code projects the states on free atoms' orbitals, made orthogonal by Löwdin's method, and our own script averages over energy, so counts and shares are approximate.", "A shell's centre is the mean energy of the middle 80% of its filled states, over all its element's atoms, and its marks are the means around their 10% and 90% points. Its count includes its share of the bonds, so a formally empty shell has one too.", "Energies are from the Fermi level, and states are counted down to −12 eV, or −17 for Y 4d, As 4s and As 4p. A shell may have gaps between its marks, so its centre is a mean and needn't be a level. Weight in a distant band can pull a mark far out, and the centre too.", "Densities of states are of both spins, and are converged to about 5%, except beside narrow peaks and in dips. Those at the Fermi level are averaged over about 0.1 eV, so beside a steep edge they take in its tail.", "The rest of the states lies in shells that aren't named, such as most elements' outer s, or in no orbital, as between the atoms. Most metals' empty p shells aren't projected on, so their neighbours' counts and shares take in part of that weight.", "The d shell of Y is wide enough to take in part of the neighbours' states, so its weight in the filled states and at the Fermi level can be too high.", "These states are calculated without spin–orbit coupling, which would split Ir 5d.", "The remaining notes are on the crystal's structure and ground state.", "r²SCAN+rVV10 can give a metal moments that are too large, or that the real one lacks, and can choose the wrong order."], "structure": {"cell": {"a": 7.932, "c": 4.097}, "sites": [["Y", "3f", 0.4067, 0, 0], ["Y", "3g", 0.751, 0, 0.5], ["Ir", "1a", 0, 0, 0], ["As", "2d", "1/3", "2/3", 0.5]], "relaxed_in": "r²SCAN+rVV10", "starting_structure": "a calculated one from the Alexandria database"}, "values": {"filled_shells": {"Y 4d": {"electrons_per_atom": 2.1, "centre_eV": -2.09, "lower_mark_eV": -5.1, "upper_mark_eV": -0.4}, "Ir 5d": {"electrons_per_atom": 8.0, "centre_eV": -2.86, "lower_mark_eV": -3.4, "upper_mark_eV": -2.1}, "As 4s": {"electrons_per_atom": 1.5, "centre_eV": -11.3, "lower_mark_eV": -11.6, "upper_mark_eV": -10.4}, "As 4p": {"electrons_per_atom": 3.9, "centre_eV": -3.38, "lower_mark_eV": -4.5, "upper_mark_eV": -2.0}}, "states_at_the_fermi_level_per_eV_per_atom": 0.36, "mean_states_per_eV_per_atom_in_ranges_from_the_fermi_level": {"−1.5 to 0 eV": 0.62, "−0.3 to 0 eV": 0.43, "0 to 0.3 eV": 0.68, "0 to 1.5 eV": 0.83}, "shares_at_the_fermi_level_percent": {"Y 4d": 79, "Ir 5d": 5, "As 4p": 3, "the rest": 12}, "states_at_the_fermi_level_per_eV_per_atom_of_its_element": {"Y 4d": 0.43, "Ir 5d": 0.16, "As 4s": 0.007, "As 4p": 0.049}}, "ground_state": {"method": "r²SCAN+rVV10", "program": "our DFT code", "energy_above_hull_meV_per_atom": 83, "magnetic_order": "ferromagnetic"}, "notes_on_the_results": {"notes": ["Within 1.5 eV of the Fermi level the density of states, per eV and atom and averaged over about 0.1 eV, is highest (1.32) at +0.35 eV. It stays above half of that from +0.18 to +1.43 eV. Within 1.5 eV of the Fermi level it is lowest (0.35) at −0.05 eV."]}, "run_times": {"this_property": ["Our DFT code, r²SCAN+rVV10 single point with density of states, 2 runs (9 atoms, 225 k-points, 1,600-point k-mesh for the density of states, spin-polarised): 67 to 96 s each on 16 vCPUs (AMD EPYC)."]}}